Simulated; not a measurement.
{"formula": "YOF", "space_group": "P2_1/c", "property": "point defect", "of": {"defect": "S on F's site"}, "method": {"name": "r²SCAN supercell at one k-point, searched from several starting structures in PBEsol, relaxed in VASP, given its energies by single points in our DFT code, corrected for its size, and set against HSE06's band edges", "program": "VASP 6.6.1 for the supercells' structures, with our DFT code for their energies, our DFT code for the band edges and the permittivity, and pydefect 0.10.1 for the correction", "known_error": "Twenty-four acceptors' levels were 0.26 eV from measured ones on average, and mostly too deep; formation energies were 0.5 eV off for Schottky and Frenkel pairs, nearly all in halides, and a like calculation of neutral oxygen vacancies was 0.8 eV off. All those tests but the oxygen vacancies' had VASP's energies for the supercells, and not our DFT code's. The cells weren't relaxed again in our DFT code, which would usually change the energies only slightly. A capture's relaxation and emission peak are more sensitive to that."}, "notes": ["Charges from +3 to −1 were calculated, in a supercell of 72 atoms whose images lie 10.2 Å apart. There, at one mean-value k-point, away from Γ, VASP relaxed 15 defect structures with PBEsol, and then, with r²SCAN, the best at each charge that the defect held. A relaxation stops, often at its first step in the second functional, once it is predicted to gain under 4 meV more in the first or 8 meV in the second, and that gain is counted. One that runs out of steps may have up to 50 meV left. The size correction (after Kumagai and Oba) uses a static permittivity of 7.5 to 11.3 by axis.", "The remaining notes are on the crystal's structure and ground state.", "The gap in r²SCAN is typically 20 to 30% too narrow, by our tests."], "structure": {"cell": {"a": 5.607, "b": 5.502, "c": 5.596, "beta": 99.7}, "sites": [["Y", "4e", 0.1953, 0.0245, 0.2863], ["O", "4e", 0.036, 0.7478, 0.51], ["F", "4e", 0.4468, 0.1868, 0.6422]], "relaxed_in": "r²SCAN", "starting_structure": "a calculated one from the Alexandria database"}, "values": {"host_band_gap_eV": 6.66, "stable_charges": [3, 1, 0, -1], "further_charges_may_be_stable": true, "transition_levels": [{"charges": "+3/+1", "above_valence_band_eV": 1.59, "below_conduction_band_eV": 5.06}, {"charges": "+1/0", "above_valence_band_eV": 1.75, "below_conduction_band_eV": 4.9}, {"charges": "0/-1", "above_valence_band_eV": 1.84, "below_conduction_band_eV": 4.81}], "formation_energy_with_fermi_level_at_valence_band_top_eV": {"+3": null, "+2": -0.34, "+1": null, "0": 2.49, "-1": 4.34}, "formation_energy_with_fermi_level_in_mid_gap_eV": 1.01, "growth_for_these_energies": {"favours_the_defect": "most", "chemical_potentials_from_elements_at_0_K_eV": {"S": -0.1, "F": -3.87}, "in_equilibrium_with": ["solid Y₃O₂F₅ (structure by analogy)", "solid Y₂O₂S from the Materials Project", "solid Y₂O₂(SO₄) (structure by analogy)"]}, "unpaired_electrons": {"+3": null, "+1": null, "0": 1, "-1": 0}, "capture_of_a_carrier": {"charge_before": 0, "captures": "electron", "zero_phonon_line_eV": 4.82, "relaxation_energy_eV": 1.36, "mean_phonon_energy_meV": 50, "huang_rhys_factor": null, "classical_barrier_to_nonradiative_capture_eV": null, "emission_peak_if_radiative_eV": 3.45, "emission_width_at_300_K_eV": 0.71}}, "ground_state": {"method": "r²SCAN", "program": "our DFT code", "energy_above_hull_meV_per_atom": 6, "magnetic_order": "none"}, "notes_on_the_results": {"notes": ["Aligned by the mean electrostatic potential, HSE06's valence-band top lies 0.74 eV below r²SCAN's, and its conduction-band bottom 0.32 eV above r²SCAN's, whose gap is 5.60 eV with the supercell's settings. Unless it is said below, a deep level stays put while those edges move, so its depth changes by that edge's shift.", "The formation energies and levels are from single points in our DFT code with r²SCAN, at the same k-point, on the structures that VASP relaxed: the perfect cell's and the defect's at charges of +3, +2, +1, 0 and −1. The elements' energies are our DFT code's too, as the chemical potentials are. The structures, the spins, the orbitals that decide which states count and the relaxation that follows a capture are VASP's. So are r²SCAN's own gap and band edges above, and the energy by which the perfect crystal traps a carrier, which therefore compares only roughly with the energies here.", "The level (+3/+1) takes more than one electron at once (negative U), and there the charge +2 lies 0.52 eV higher.", "At a charge of −1, it has 4 Y at 2.60 to 2.87 Å, 3 F at 2.91 to 3.13 Å and 2 O at 2.93 to 3.15 Å, where F had 3 Y at 2.30 to 2.41 Å, 1 O at 2.72 Å and 3 F at 2.73 to 3.02 Å (of which 1 F is now 3.19 Å away), and lies 1.0 Å off the site. At a charge of 0, with one unpaired electron and 78% of the atoms' spin on one S and one O, it has 2 O at 2.58 to 3.04 Å, 4 Y at 2.70 to 2.88 Å and 3 F at 2.86 to 3.10 Å, where F had 3 Y at 2.30 to 2.41 Å, 1 O at 2.72 Å and 3 F at 2.73 to 3.02 Å (of which 1 F is now 3.17 Å away), and lies 1.1 Å off the site. At a charge of +1, it has 1 O at 1.75 Å, where F had 3 Y at 2.30 to 2.41 Å, 1 O at 2.72 Å and 1 F at 2.73 Å (of which 3 Y are now 2.60 to 2.81 Å away and 1 F is now 3.06 Å away), and lies 0.9 Å off the site, and one O atom has moved 0.8 Å towards the defect's site. At a charge of +3, it has 2 O at 1.62 to 1.66 Å and 1 F at 2.85 Å, where F had 3 Y at 2.30 to 2.41 Å, 1 O at 2.72 Å and 1 F at 2.73 Å (of which 3 Y are now 2.65 to 3.07 Å away), and lies 1.3 Å off the site, and 2 O atoms have moved 0.6 to 0.8 Å towards the defect's site.", "At a charge of 0 the defect can capture an electron from the conduction-band bottom, which frees 4.82 eV. The atoms then move, by 3.3 amu^½ Å in mass-weighted distance, and give 1.36 eV to phonons, so the emission peaks at 3.45 eV. Of that relaxation, 0.43 eV is the correction for the cell's size, mostly for the ions' polarisation beyond it. The motion and its forces are only those within the cell. By the forces that set off that motion, the phonons' mean energy is 50 meV. That makes the band 0.61 eV wide at half its height in the cold, and 0.71 eV at 300 K. The classical barrier to capture and the Huang–Rhys factor are too sensitive to the small forces that were left on the initial structure to be given. Any error in HSE06's gap passes into these energies. Stiff modes rule the phonons' mean energy, so a Huang–Rhys factor made from it would be a lower bound. The electron is taken from its band's edge, though by this method it first traps itself in this crystal, by 0.60 eV, which would lower the zero-phonon line by as much. In our tests in GaN, this method's emission peaks were 0.15 to 0.9 eV too low.", "F₂ and O₂ are taken as no richer than at 1000 K and 1 bar, and all else is at 0 K. With the Fermi level near enough to the valence-band top, or less than 2.32 eV below the conduction-band bottom, its energy is below zero, so it would form until it had pushed the Fermi level back.", "The size correction reaches 1.9 eV, so the energy at a charge of +3 is less sure. The charge 0 is stable by only 0.04 eV, which is within this method's error, so it may not be stable at all. No charge more positive than +3 was calculated, though it may reach one, so a level may be missing, and the formation energy too high. Only the nearest neighbours are listed, so longer bonds may be left out. HSE06 often makes so wide a gap too narrow, by a few tenths of an eV or, in the widest, by over 2 eV, so levels may lie further from one edge or both than is given, and one just inside the true gap may be missed. The edges' error also passes into the formation energies of charged states, and of those with a shallow or localised carrier.", "With two or more holes, this defect may have a lower structure than the search found, since the atoms around it can then bond or move in more ways than were tried. So the values that this is likeliest to change aren't given, and the others are for the structures that were found.", "The remaining notes are on the crystal's structure and ground state.", "The crystal lies 6 meV per atom above another structure of this formula, a measured one (COD 2106385) in space group R-3m."]}, "run_times": {"this_property": ["Our DFT code, r²SCAN single point, 7 runs: from 8 s (12 atoms, 60 k-points) to 58 s (72 atoms, 1 k-point, spin-polarised) on 4 vCPUs, summing to 4.0 min.", "Our DFT code, HSE06 single point with band energies (12 atoms, 36 k-points, bands at 5 k-points): 42 s on 16 vCPUs (AMD EPYC).", "Our DFT code, r²SCAN single point with band energies (12 atoms, 126 k-points, bands at 4 k-points): 10 s on 4 vCPUs (AMD EPYC).", "Our DFT code, r²SCAN DFPT Γ-point phonons, permittivity and Born charges with their ground state (12 atoms, 60 k-points, further k-points of its own for the field's response): 19 s on 16 vCPUs (AMD EPYC).", "pydefect, finite-size charge corrections, 18 runs: 2 to 3 s each on 4 vCPUs, summing to 41 s.", "Its runs, timed or not, include those on the perfect crystal, and any on an element, but not those behind its hull of competing phases."]}}